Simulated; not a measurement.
{"formula": "Mg3HgO4", "space_group": "Pmn2_1", "property": "quasiparticle band gap", "method": {"name": "G₀W₀ from r²SCAN, without phonons or spin–orbit coupling, but for the values that name the coupling", "program": "dft", "known_error": "In our tests on 25 oxides such as SnO₂, CaO and LaAlO₃, G₀W₀ from r²SCAN missed 12 measured band gaps by 0.4 eV on average, either way, and lay 0.3 above 13 edges of absorption."}, "notes": ["For the gap with spin–orbit coupling, each band edge is moved as the coupling moves it in r²SCAN.", "Excitons absorb light below this gap: by some tens of meV in a covalent semiconductor, by up to several tenths of an eV in an oxide, and by 1 to 4 eV where molecular ions or separate groups, such as NO₂⁻ or VO₄³⁻, hold them.", "The DFT code gives the quasiparticle levels, and our own scripts extrapolate them in plane waves and k-points and interpolate them onto a denser mesh of k-points.", "Coordinates of k are in the reciprocal axes of the conventional cell."], "structure": {"cell": {"a": 6.709, "b": 5.802, "c": 5.372}, "sites": [["Mg", "2a", 0, 0.1748, 0], ["Mg", "4b", 0.2488, 0.6645, 0.9991], ["Hg", "2a", 0, 0.8349, 0.4976], ["O", "2a", 0, 0.2065, 0.3661], ["O", "2a", 0, 0.8409, 0.9268], ["O", "4b", 0.225, 0.3499, 0.8647]], "relaxed_in": "r²SCAN", "starting_structure": "a calculated one from the Alexandria database"}, "values": {"band_gap_eV": 3.22, "gap_type": "indirect", "valence_top_at": "zone-boundary point k = (0.5, 0, 0.5)", "conduction_bottom_at": "Γ", "least_direct_gap_eV": 3.33, "least_direct_gap_at": "Γ", "numerical_error_eV": 0.08, "quasiparticle_weight_at_valence_top": 0.74, "quasiparticle_weight_at_conduction_bottom": 0.8, "gap_between_the_same_states_in_r²SCAN_eV": 1.66, "gap_between_the_same_states_with_bare_exchange_eV": 9.3, "band_gap_with_spin_orbit_eV": 3.19, "least_direct_gap_with_spin_orbit_eV": 3.31}, "ground_state": {"method": "r²SCAN", "program": "dft", "energy_above_hull_meV_per_atom": 128, "band_gap_eV": 1.66, "band_gap_with_spin_orbit_eV": 1.63, "magnetic_order": "none"}, "notes_on_the_results": {"notes": ["On 32 k-points, with the screening and the empty bands cut off at 100 eV, G₀W₀'s gap is an unconverged 2.80 eV. Extrapolating the mesh, from 16 and 32 points, changes that by +0.02 eV. Extrapolating the basis, by runs with harder PAW files and cutoffs of up to 260 eV on a coarser mesh, and by a remainder that is fitted to higher cutoffs in small cells, changes it by +0.40 eV. The numerical error is about ±0.08 eV, mostly from the basis."]}, "run_times": {"this_property": ["G₀W₀@r²SCAN quasiparticle energies with their ground state, 5 runs (16 atoms): from 9 s (2 k-points, 549 bands, 100 eV screening cutoff) to 73 s (2 k-points, 2,065 bands, 260 eV screening cutoff) on 4 vCPUs (Intel Xeon), summing to 3.5 min.", "G₀W₀@r²SCAN quasiparticle energies with their ground state (16 atoms, 32 k-points, 549 bands, 100 eV screening cutoff): 51 s on 16 vCPUs (Intel Xeon).", "r²SCAN single point with band energies (16 atoms, 48 k-points, bands at 7 k-points): 24 s on 4 vCPUs (Intel Xeon).", "r²SCAN+SOC single point with band energies (16 atoms, 48 k-points, with a search for the band edges over many further k-points): 15 s on 16 vCPUs (Intel Xeon).", "Together these used 33 vCPU-minutes."]}}